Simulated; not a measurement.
{"formula": "ScZnIn", "space_group": "P6_3mc", "property": "optical response and colour of a metal", "method": {"name": "r²SCAN", "program": "dft", "known_error": "In our tests on 21 metals, its reflectance near 633 nm missed the measured one by 4 percentage points in the median, but by 19 to 28 in copper, TiN and AuAl₂, and in an earlier test by 38 in VN."}, "notes": ["The spectrum is that of independent particles, without local fields or spin–orbit coupling. The free electrons' damping isn't calculated, but taken as 0.1 eV. The transitions between bands are smeared by 0.1 eV, and their lifetimes, which would smooth peaks and dips, are left out.", "A reflectance is a flat surface's at normal incidence, and the colour is that of its mirror reflection in daylight. They and ε are means over polarisations. The film is free-standing and has that mean ε, and the sunlight is AM1.5G. The sphere is far smaller than the wavelength, and a value for a range is a mean over photon energy. The dip is the lowest clear local minimum from 390 to 750 nm, and its place is only rough.", "The lowest plasmon is taken as the first energy at which ε₁ rises through zero with an ε₂ under 2, or under 5 if that zero is sharp. The strongest peak of energy loss can lie far higher. Over 8 eV ε₁ often grazes zero, so the plasmon can be many eV wide, and another zero could have counted. Its energy hasn't been tested against measurement."], "values": {"unscreened_plasma_energy_of_free_electrons_eV": 2.4, "least_unscreened_plasma_energy_over_polarisations_eV": 1.65, "polarisation_of_plasmon_and_onset": "across c", "lowest_plasmon_eV": 12.87, "interband_onset_eV": null, "reflectance_percent": {"450 nm": 43, "550 nm": 48, "633 nm": 54, "650 nm": 55}, "permittivity_at_633_nm": {"ε1": -1.1, "ε2": 19}, "dip_in_reflectance": {"wavelength_nm": 440, "reflectance_percent": 43}, "interband_ε2": {"0.5 eV": 5.2, "0.75 eV": 20, "1 eV": 26, "1.25 eV": 34, "1.5 eV": 44, "2 eV": 18, "3 eV": 15, "5 eV": 11}, "plasmonic_quality_−ε1/ε2_at_633_nm": 0.06, "colour_CIELAB": {"L*": 75, "a*": 2, "b*": 5, "C*": 6}, "sunlight_absorbed_by_an_opaque_piece_percent": 46, "daylight_through_a_10_nm_film_percent": 28, "width_of_hyperbolic_range_eV": 0.0, "absorption_of_a_small_sphere_in_water_um2_per_um3": {"400 to 700 nm": 15, "700 to 1350 nm": 3.4}, "mean_interband_ε2_from_800_to_2500_nm": 28}, "structure": {"cell": {"a": 4.492, "c": 6.896}, "sites": [["Sc", "2a", 0, 0, 0], ["Zn", "2b", "1/3", "2/3", 0.1873], ["In", "2b", "1/3", "2/3", 0.7759]], "relaxed_in": "r²SCAN", "starting_structure": "a calculated one, made by putting other elements into a structure from the Materials Project or the Crystallography Open Database and relaxing it with the learned potential PET-OMat"}, "ground_state": {"method": "r²SCAN", "program": "dft", "energy_above_hull_meV_per_atom": 0, "magnetic_order": "none"}, "notes_on_the_results": {"notes": ["The free electrons' plasma energy is 2.40 eV (2.7 across c and 1.7 along c). The plasmon is given for light polarised across c, where the crystal conducts best. That polarisation's ε₁ first rises through zero at 0.45 eV, but with an ε₂ of 17 that is too damped to count as a plasmon. The lowest zero that is sharp, or has little loss, is the plasmon at 12.87 eV.", "Up to 8 eV, the mean ε₂ of the transitions between bands has local peaks of 52 at 1.4 eV and 18 at 3.5 eV. For light polarised across c, the ε₂ of the transitions between bands is already over 1 at 0.3 eV, the lowest energy that is looked at, so no onset is given. A clear window, in which it stays under 1 just above the plasmon, is looked for only where the plasmon lies under 5 eV.", "At 633 nm, by axis, ε is 1.3 + 18i across c and −6.0 + 20i along c. Depending on the polarisation, it reflects 51% across c and 60% along c, a contrast of 9 points.", "The absorption of a small sphere of it in water has no strong, clear peak between 0.5 and 5 eV, but rises to 46 μm² per μm³ by 5 eV. The sphere's plasmon needs ε₁ near −3.5 and a small ε₂.", "From 1.81 eV to 2.70 eV, ε₁ is negative for one polarisation and positive for another, and that is the widest of several such stretches. But to count as hyperbolic it has to be larger in size than ε₂ in both, and no such range is 0.05 eV wide. Within that stretch it comes nearest at 2.24 eV, where ε is 3.6 + 15i across c and −3.5 + 15i along c."]}, "run_times": {"this_property": ["r²SCAN single point with independent-particle optics (6 atoms, 700 k-points, 46 empty bands): 9.2 min on 4 vCPUs (AMD EPYC)."]}}